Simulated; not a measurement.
{"formula": "Ba3Si4", "space_group": "P4_2/mnm", "property": "vacancy", "of": {"defect": "Si vacancy", "site": ["Si", "8i", 0.1027, 0.7003, 0], "charge": 0}, "method": {"name": "r²SCAN supercell, relaxed in a fixed cell", "program": "dft", "known_error": "In 25 pure metals the vacancy's energy was 0.3 eV from the measured one on average and up to 1.1 eV off, and five vacancies other than O's in compounds with a gap were 0.2 to 1.1 eV too low; no alloy or metallic compound was checked, and of magnetic compounds only two oxides, whose O vacancies were 0.3 and 0.9 eV too high."}, "notes": ["It is in a supercell of 84 atoms that repeats every 12.1 Å.", "In the compound the chemical potential of Si is at most its element's, and wherever it is lower, the vacancy costs less by as much.", "This functional tends to spread electrons that may really be localised, with a distortion and a deep level, and no starting structure was made to localise a single one.", "Only the neutral defect was calculated, though in a crystal with a gap a charged one may cost less.", "An element's sites are numbered in the order in which the structure lists them."], "caution": "Some of these results are doubtful; see the notes after them.", "structure": {"cell": {"a": 8.585, "c": 11.909}, "sites": [["Ba", "4d", 0, 0.5, 0.25], ["Ba", "4e", 0, 0, 0.1689], ["Ba", "4f", 0.3368, 0.3368, 0], ["Si", "8i", 0.1027, 0.7003, 0], ["Si", "8j", 0.2006, 0.2006, 0.3546]], "relaxed_in": "r²SCAN", "starting_structure": "a calculated one from the Materials Project"}, "values": {"formation_energy_with_its_atom_put_in_its_element_eV": 1.0, "the_same_with_no_atom_moved_eV": 1.68, "element_as": "Si (space group Fd-3m)", "change_of_net_moment_muB": 0.0}, "ground_state": {"method": "r²SCAN", "program": "dft", "energy_above_hull_meV_per_atom": 0, "magnetic_order": "none"}, "notes_on_the_results": {"notes": ["Of the sites that DFT relaxed, the cheapest is Si1.", "Relaxing moves the nearest atoms: 3 Si by between 0.34 Å inwards and 0.51 Å outwards. The distances that shorten by 0.4 Å or more, to under 3.6 Å, are 1 Si–Si from 3.46 to 2.50 Å and 1 Si–Si from 3.86 to 3.30 Å.", "The crystal's gap in r²SCAN is 0.10 eV, and the vacancy leaves 2.0 electrons in the conduction band or near it. Electrons or holes crowd the band of so small a cell, and an estimate of that, 0.05 eV, has been taken off the energy. Even so, the vacancy's energy can lie 0.5 eV from a lone one's.", "A learned potential (PET-OMat) gave DFT its first guesses. It also pushed the atoms around this vacancy to look for other minima, and the lowest that it reached in that way led DFT to a higher form. Also relaxed: Si2, 0.06 eV higher (its largest move is Si's 1.23 Å and its highest filled level lies about 0.1 eV above the valence band); Si1 from a pushed guess, 0.40 eV higher (its largest move is Si's 0.53 Å).", "The remaining notes are on the crystal's structure and ground state.", "In r²SCAN, a gap as narrow as this crystal's is often half the real one, or less."]}, "run_times": {"this_property": ["The learned potential PET-OMat, relaxations of a supercell with a vacancy (83 atoms, 2 defect positions): 63 s on 16 vCPUs (AMD EPYC).", "r²SCAN relaxation in a fixed cell, 6 runs (6 k-points): from 45 s (84 atoms, 5 steps) to 2.3 min (83 atoms, 11 steps) on 16 vCPUs (AMD EPYC), summing to 7.8 min.", "r²SCAN single point, 15 runs: from 15 s (28 atoms, 54 k-points) to 86 s (83 atoms, 6 k-points, spin-polarised) on 16 vCPUs (AMD EPYC), summing to 16 min.", "r²SCAN single point (28 atoms, 18 k-points): 21 s on 4 vCPUs (AMD EPYC).", "Together these used 6.7 vCPU-hours.", "Its runs, timed or not, include those on the perfect crystal, but not any shared ones behind its element's energy."]}}